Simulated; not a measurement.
{"formula": "SrMgB2O5", "space_group": "P2_1/c", "property": "Seebeck coefficient against doping and temperature", "of": {"carriers": "holes"}, "method": {"name": "Boltzmann equation at a constant relaxation time, on r²SCAN's bands with spin–orbit coupling", "program": "The DFT code and BoltzTraP2 26.3.1", "known_error": "In our only tests with gaps over 1 eV in r²SCAN, on three oxides and TiCoSb, whose gaps reach 2.2 eV, it fell short of all 14 measured coefficients, typically by a third. Our checks add no k-points between the lines that a note describes, so a value can occasionally be off by several times what they show, above all where many bands cross near an edge, as in a supercell."}, "notes": ["Each mass is that of one parabolic band with as many holes and the same conductivity or Seebeck coefficient.", "While one sign of carrier conducts, the coefficient depends on how the relaxation time changes with energy, and not on its length. The second set of values has scattering in proportion to the density of states, which in doped crystals missed measurements by more, nearly always falling short, and sometimes had the wrong sign.", "Doping only moves the Fermi level in the static crystal's bands, which is crude at 10²¹ per cm³. Phonon drag and polarons are left out, and whether the crystal can be so doped or so heated isn't calculated.", "The remaining notes are on the crystal's structure and ground state.", "The gap in r²SCAN is typically 20 to 30% too narrow, by our tests."], "caution": "Some of these results are doubtful; see the notes after them.", "structure": {"cell": {"a": 6.466, "b": 5.333, "c": 12.036, "beta": 102.59}, "sites": [["Sr", "4e", 0.1852, 0.1097, 0.1905], ["Mg", "4e", 0.347, 0.5857, 0.3945], ["B", "4e", 0.183, 0.0904, 0.4325], ["B", "4e", 0.3558, 0.6334, 0.1172], ["O", "4e", 0.1281, 0.1817, 0.8845], ["O", "4e", 0.1514, 0.6226, 0.8699], ["O", "4e", 0.2849, 0.082, 0.5493], ["O", "4e", 0.3774, 0.6036, 0.2303], ["O", "4e", 0.3978, 0.6493, 0.5666]], "relaxed_in": "r²SCAN", "starting_structure": "a calculated one from the Materials Project"}, "values": {"net_doping_per_cm3": [1e+18, 1e+19, 1e+20, 1e+21], "seebeck_coefficient_microvolt_per_K": {"300 K": [719, 521, 323, 133], "600 K": [791, 593, 395, 200], "900 K": [829, 631, 432, 236]}, "seebeck_coefficient_with_scattering_by_density_of_states_microvolt_per_K": {"300 K": [698, 499, 301, 105], "600 K": [755, 557, 358, 161], "900 K": [794, 595, 397, 200]}, "seebeck_coefficient_by_axis_microvolt_per_K": {"best conducting": {"300 K": [726, 528, 330, 138], "600 K": [794, 595, 397, 202], "900 K": [827, 629, 430, 232]}, "second": {"300 K": [null, null, null, null], "600 K": [null, null, null, null], "900 K": [null, null, null, null]}, "third": {"300 K": [null, null, null, null], "600 K": [null, null, null, null], "900 K": [null, null, null, null]}}, "conductivity_over_relaxation_time_1e18_per_ohm_m_s": {"300 K": [null, null, null, null], "600 K": [null, null, null, 3.6], "900 K": [0.003, 0.03, 0.3, 2.8]}, "conductivity_over_relaxation_time_by_axis_1e18_per_ohm_m_s": {"best conducting": {"300 K": [0.012, 0.12, 1.2, 11], "600 K": [0.0095, 0.095, 0.94, 8.8], "900 K": [0.0073, 0.073, 0.73, 6.9]}, "second": {"300 K": [null, null, null, null], "600 K": [null, null, null, null], "900 K": [null, null, null, null]}, "third": {"300 K": [null, null, null, null], "600 K": [null, null, null, null], "900 K": [null, null, null, null]}}, "fermi_level_below_the_valence_band_top_eV": {"300 K": [-0.16, -0.1, -0.04, 0.03], "600 K": [-0.38, -0.26, -0.14, -0.01], "900 K": [-0.61, -0.43, -0.25, -0.06]}, "conductivity_mass_in_electron_masses": {"300 K": [null, null, null, null], "600 K": [null, null, null, 7.9], "900 K": [9.4, 9.4, 9.5, 10]}, "seebeck_mass_in_electron_masses": {"300 K": [5.7, 5.7, 5.7, 5.2], "600 K": [5.0, 5.0, 5.0, 4.8], "900 K": [4.5, 4.5, 4.5, 4.3]}, "highest_power_factor_over_relaxation_time_1e10_W_per_m_K2_s": {"300 K": null, "600 K": null, "900 K": 16}, "doping_at_that_power_factor_per_cm3": {"300 K": null, "600 K": null, "900 K": 1e+21}, "seebeck_coefficient_at_that_power_factor_microvolt_per_K": {"300 K": null, "600 K": null, "900 K": 236}, "gap_of_these_bands_eV": 5.52}, "ground_state": {"method": "r²SCAN", "program": "dft", "energy_above_hull_meV_per_atom": 0, "magnetic_order": "none"}, "notes_on_the_results": {"notes": ["The holes are so heavy that they may hop rather than move in bands, which the calculation assumes.", "The bands have a gap of 5.52 eV, against a gap of 5.52 eV without spin–orbit coupling.", "Within 0.3 eV of their top, the valence bands have maxima at the zone-boundary point k = (0.5, 0, 0) (one valley), at the zone-boundary point k = (0.5, 0, −0.5) (one valley, 0.04 eV lower), at the zone-boundary point k = (0.5, 0, 0) (one valley, 0.12 eV lower) and at the zone-boundary point k = (0.5, 0, −0.5) (one valley, 0.15 eV lower). Here k is in the reciprocal axes of the conventional cell. Valleys with a barrier of under 15 meV between them count as one. Where two bands cross, the interpolation can make the crossing look like a valley.", "The sums count the calculated bands' states within 1.2 eV of the band edges, with BoltzTraP2's limit on the Fermi function's argument (fd._FD_XMAX) set to 60. For the second set, our script finds the mean squared velocity at each energy in bins of 0.005 meV, on up to eight randomly shifted k-meshes.", "BoltzTraP2 interpolated the bands from 1,208 k-points that symmetry leaves distinct, and misses further points near the edges by about 1 meV. The crystal's lattice planes lie up to 11.7 Å apart, so each k-point near a band edge was put on a line of 16 across the zone, at right angles to those planes. As a check, the sums were repeated with lines of half as many, and with a Fourier series that is smoother from one line to the next, each time with other random shifts. That changes the given tables of Seebeck coefficients and conductivities by 5% or less, with a coefficient's size taken as at least 86 μV/K and at most 500. Any that it changes by over 5%, or doesn't give, is null, as is an axis's coefficient wherever its conductivity is. So is any mass or power factor that rests on one, or itself changes by over 10%, or whose best doping isn't settled.", "The values without an axis are for grains of all orientations side by side. In so low a symmetry the axes are the conductivity's principal ones, which are found anew at each doping and temperature. It can conduct under 5% as well along the third as it does at best, so the coefficient there is of little use.", "The highest power factor is sought among the dopings of 10¹⁷ to 10²¹ per cm³ that give the coefficient the carriers' own sign, and leave the Fermi level within 0.5 eV of the gap. At 900 K it is still rising at one of those limits."]}, "run_times": {"this_property": ["r²SCAN+SOC single point with band energies, 3 runs (36 atoms, 24 k-points): from 55 s (bands at 33 k-points) to 89 s (bands at 77 k-points) on 16 vCPUs (AMD EPYC), summing to 3.4 min.", "r²SCAN+SOC single point with band energies, 6 runs (36 atoms, 24 k-points): from 3.0 min to 5.2 min (both of those: bands at 180 k-points) on 16 vCPUs (Intel Xeon), summing to 22 min.", "BoltzTraP2, band interpolation and Boltzmann transport, 3 runs (36 atoms, 21 bands): from 29 s (608 irreducible k-points) to 41 s (1,208 irreducible k-points) on 4 vCPUs (AMD EPYC), summing to 1.8 min.", "BoltzTraP2, band interpolation and search for valleys (36 atoms, 21 bands, 130 irreducible k-points): 2 s on 4 vCPUs (AMD EPYC).", "Together these used 6.8 vCPU-hours."]}}